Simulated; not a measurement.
{"material": "amorphous HfSiO₄", "defect": "Fe in place of Hf", "method": "These results are calculated by density functional theory, in the hybrid HSE06 unless a key names another functional. The film is modelled by 6 periodic cells, with no surface, which were chosen from 8 for a low energy, a wide gap and few dangling bonds. First the learned potential PET-MAD-S 1.6 quenched them from the melt at about 70 K/ps, with springs to keep hot anions from pairing. r²SCAN then aged each by keeping whichever of over 100 local disturbances lowered it, and r²SCAN+rVV10 relaxed it to zero stress. Plain r²SCAN then relaxed its atoms once more. Each site is a random Hf atom of a cell. The film only relaxes about the defect, and isn't melted or annealed with it, so an impurity that was there during growth may be bonded otherwise. Our plane-wave PAW DFT code relaxed each charge at fixed volume and spin, first in r²SCAN (500 eV) from distorted starts and from the neighbouring charges' structures, and then in HSE06 (450 eV) from the best of those, at Γ. Spin–orbit coupling and zero-point motion are left out. Charged cells have Kumagai and Oba's correction, and vertical levels that of Gake et al., both in our own code, with the film's dielectric constants from perturbation theory in r²SCAN, at Γ in one to three of its cells.", "known_error": "In our tests, mostly on vacancies, H and main-group guests in oxides and nitrides, a site's thermodynamic level in HSE06 moved by 0.05 eV in VASP at the same structures (root mean square), by 0.2 in a cell four times as large, and by 0.2 with 60% more starts, which moved a mean of six sites by 0.1. Most hardly moved, and a few by 1 eV or more. Those starts moved HSE06's vertical levels by 0.4 eV, and formation energies in both HSE06 and r²SCAN by 0.2, apart from two sites in Si₃N₄. Where we compared them, HSE06's gaps of such cells lay from about 1.5 eV under measured ones (SiO₂ and AlN) to about 1 over (Nb₂O₅), so whether a level near an edge is in a real film's gap isn't settled.", "check_against_measurements": "In HSE06, eleven vertical levels in amorphous oxides were 0.9 eV from measured absorption, photoemission and detrapping energies (root mean square), which misses our bar of 0.6, though an absorption also has the attraction that these leave out. The error in a change was 1.2 eV, against 2.1 for predicting none. HSE06's thermodynamic levels in two silicate glasses failed against redox potentials in melts: under 80% of pairs were in order, and changes were worse than predicting none. A melt compensates each charge and these cells don't, and the errors follow the defect's charge, by about 1 eV for each unit.", "definitions": "A level is the Fermi level at which two relaxed charges are equal in energy, whatever barrier lies between them. A vertical level keeps the atoms of its first charge, and has no attraction between electron and hole. Each method's edges are its own highest filled and lowest empty levels of the same cell with nothing added. They can be tail states, and they and the film's own traps can lie on the miscoordinated atoms that a fast quench leaves. U is the level at which a charge gains an electron less that at which it loses one. It is given only at sites where every carrier is on or beside the defect, and the spin on the Fe changes in both steps with no bond between anions made or broken, so its mean needn't be the difference of the mean levels. A carrier counts as spread if under about half of it lies in a sphere of 15 atoms' volume. So small a cell can't hold a shallow, hydrogen-like state. A state with no unpaired electron is spin-restricted. Each method has its own state of each charge, which is the lowest that it found, except that one with a spread carrier has to be 0.7 eV lower to count, and one with a carrier trapped elsewhere 0.5 eV. Charges that weren't tried can be lower, as the film itself can trap further carriers. A bond is any contact within 0.45 Å of the covalent radii's sum that no third atom bridges at over 80°. Formation energies have the Fermi level at the method's own valence edge, and exchange atoms with bcc Fe and hcp Hf. They leave out what the glass itself gained, where undoing the defect shows a gain. If the Fe held all the change, its formal valence would be the charge plus 4. An atom's spin or share is that in its Voronoi cell.", "charges_tried": ["+1", "0", "−1", "−2", "−3"], "site": "3 of 6", "place_angstrom": [7.66, 9.2, 2.18], "bonds_of_the_Hf_that_was_there_in_r2scan": "O at 1.93, O at 2.15, O at 2.16, O at 2.17, O at 2.19, O at 2.24, O at 2.31 Å", "the_host_cells_atoms_by_number_of_bonds_in_r2scan": {"Hf": {"5": 3, "6": 9, "7": 6}, "O": {"2": 35, "3": 35, "4": 2}, "Si": {"4": 18}}, "structure_before_relaxing_made_from_the_r2scan_host": {"lattice_angstrom": [[11.518, -0.113, 0.34], [-0.113, 11.461, 0.199], [0.34, 0.199, 11.289]], "positions_angstrom": {"Hf1": [6.88, 6.23, 3.73], "Hf2": [9.66, 10.24, 7.6], "Hf3": [7.88, 3.55, 4.8], "Hf4": [10.28, 5.76, 9.98], "Hf5": [1.87, 8.16, 2.47], "Hf6": [10.61, 1.58, 5.61], "Hf7": [9.3, 8.92, 10.45], "Hf8": [7.27, 6.75, 11.38], "Hf9": [7.3, 0.22, 5.04], "Hf10": [2.53, 3.62, 5.85], "Hf11": [1.2, 1.51, 1.29], "Hf12": [2.42, 6.29, 8.42], "Hf13": [11.29, 7.45, 7.28], "Hf14": [5.84, 5.38, 6.86], "Hf15": [1.48, 0.86, 7.5], "Hf16": [9.59, 0.59, 2.69], "Hf17": [4.98, 1.98, 6.75], "O18": [6.54, 9.59, 6.0], "O19": [5.34, 0.03, 6.17], "O20": [5.98, 5.49, 8.83], "O21": [7.21, 1.67, 10.68], "O22": [5.86, 9.75, 2.57], "O23": [10.62, 7.07, 11.47], "O24": [10.53, 7.1, 2.91], "O25": [0.44, 6.56, 8.76], "O26": [6.72, 6.99, 5.91], "O27": [11.37, 9.42, 6.47], "O28": [9.76, 3.47, 5.84], "O29": [6.53, 2.09, 5.36], "O30": [7.47, 4.14, 2.76], "O31": [2.27, 10.68, 8.38], "O32": [4.5, 3.94, 6.6], "O33": [4.78, 9.69, 8.24], "O34": [9.92, 5.5, 7.9], "O35": [4.1, 11.14, 3.84], "O36": [10.92, 6.75, 5.5], "O37": [9.6, 9.0, 1.24], "O38": [0.94, 3.48, 1.36], "O39": [8.79, 10.44, 9.35], "O40": [4.07, 6.64, 6.83], "O41": [8.59, 7.06, 9.86], "O42": [3.47, 5.2, 9.66], "O43": [3.64, 10.18, 10.57], "O44": [4.86, 0.98, 9.79], "O45": [3.94, 9.11, 5.83], "O46": [4.98, 6.28, 3.23], "O47": [0.95, 9.36, 3.75], "O48": [2.9, 8.11, 9.14], "O49": [2.88, 7.24, 4.4], "O50": [5.47, 6.03, 11.29], "O51": [6.28, 4.71, 4.91], "O52": [9.72, 2.86, 8.24], "O53": [4.51, 0.02, 1.01], "O54": [0.67, 8.42, 0.95], "O55": [7.76, 8.18, 4.07], "O56": [0.88, 2.35, 5.79], "O57": [3.36, 9.27, 2.07], "O58": [7.47, 6.99, 1.95], "O59": [11.11, 0.34, 1.5], "O60": [1.78, 7.71, 6.72], "O61": [3.01, 4.6, 4.2], "O62": [3.63, 1.87, 4.95], "O63": [3.06, 2.02, 7.4], "O64": [8.87, 5.54, 4.36], "O65": [5.37, 3.51, 10.48], "O66": [1.83, 4.95, 7.04], "O67": [8.08, 4.77, 0.2], "O68": [8.18, 10.69, 3.71], "O69": [2.5, 6.3, 2.16], "O70": [0.56, 1.94, 8.87], "O71": [9.82, 1.42, 10.4], "O72": [8.67, 0.18, 6.36], "O73": [10.49, 8.63, 8.75], "O74": [10.81, 3.91, 10.33], "O75": [2.63, 1.03, 11.13], "O76": [8.84, 8.62, 6.59], "O77": [10.95, 2.26, 3.45], "O78": [10.83, 11.32, 4.65], "O79": [7.52, 8.84, 11.43], "O80": [8.19, 11.25, 1.25], "O81": [11.07, 0.33, 7.19], "O82": [8.67, 1.66, 4.22], "O83": [1.79, 11.28, 5.4], "O84": [9.98, 4.26, 1.9], "O85": [8.54, 2.22, 1.32], "O86": [6.26, 2.34, 8.23], "O87": [11.47, 4.84, 3.86], "O88": [7.74, 4.32, 6.9], "O89": [2.12, 1.01, 2.9], "Si90": [3.19, 7.68, 5.93], "Si91": [7.57, 8.34, 5.68], "Si92": [10.4, 6.05, 4.17], "Si93": [11.27, 3.71, 2.73], "Si94": [9.3, 4.13, 7.3], "Si95": [10.69, 7.78, 1.45], "Si96": [8.47, 3.89, 1.51], "Si97": [5.95, 2.17, 9.79], "Si98": [3.33, 9.64, 9.08], "Si99": [4.42, 10.41, 2.42], "Si100": [5.05, 9.92, 6.68], "Si101": [5.02, 5.05, 10.07], "Si102": [3.41, 5.94, 3.43], "Si103": [0.46, 10.37, 4.87], "Si104": [4.0, 0.22, 10.91], "Si105": [8.57, 1.3, 11.39], "Si106": [2.99, 0.63, 4.18], "Si107": [10.66, 2.5, 9.55], "Fe108": [7.66, 9.2, 2.18]}}, "gap_in_hse06_ev": 6.04, "gap_in_r2scan_ev": 4.88, "levels": [{"charges": "+1/0", "above_valence_edge_in_hse06_ev": 1.49, "below_conduction_edge_in_hse06_ev": 4.55, "above_valence_edge_in_r2scan_ev": 0.38, "notes_on_hse06": ["Here a carrier lies mainly on the film's atoms beyond the defect's first neighbours at charge 0, in a trap that the film has anyway or that the defect made."]}, {"charges": "0/−1", "above_valence_edge_in_hse06_ev": 1.05, "below_conduction_edge_in_hse06_ev": 4.98, "above_valence_edge_in_r2scan_ev": 0.47, "notes_on_hse06": ["Here a carrier lies mainly on the film's atoms beyond the defect's first neighbours at charge 0, in a trap that the film has anyway or that the defect made."]}, {"charges": "−1/−2", "above_valence_edge_in_hse06_ev": 3.1, "below_conduction_edge_in_hse06_ev": 2.93, "above_valence_edge_in_r2scan_ev": 2.56}, {"charges": "−2/−3", "above_valence_edge_in_hse06_ev": 5.66, "below_conduction_edge_in_hse06_ev": 0.38, "above_valence_edge_in_r2scan_ev": 4.48}, {"charges": "+1/−1", "above_valence_edge_in_hse06_ev": 1.27, "below_conduction_edge_in_hse06_ev": 4.77, "above_valence_edge_in_r2scan_ev": 0.42}], "vertical_levels": [{"from_charge": "+1", "to_charge": "0", "above_valence_edge_in_hse06_ev": 3.91, "below_conduction_edge_in_hse06_ev": 2.13}, {"from_charge": "−1", "to_charge": "−2", "above_valence_edge_in_hse06_ev": 4.5, "below_conduction_edge_in_hse06_ev": 1.54}, {"from_charge": "−2", "to_charge": "−1", "above_valence_edge_in_hse06_ev": 1.27, "below_conduction_edge_in_hse06_ev": 4.77}, {"from_charge": "−2", "to_charge": "−3", "above_valence_edge_in_hse06_ev": 6.81, "below_conduction_edge_in_hse06_ev": -0.77, "notes_on_hse06": ["Here it lies within the conduction band."]}, {"from_charge": "−3", "to_charge": "−2", "above_valence_edge_in_hse06_ev": 4.33, "below_conduction_edge_in_hse06_ev": 1.71}], "u_by_charge_in_hse06_ev": {"−2": 2.56}, "states_in_hse06": [{"charge": "+1", "unpaired_electrons": 5, "carriers": "on or beside the defect", "lowest_of_the_charges_tried_at_fermi_levels": "below 1.27 eV", "formation_energy_in_r2scan_ev": 8.35, "correction_included_in_hse06_ev": -0.05, "bonds_of_the_added_Fe": "O at 1.79, O at 1.89, O at 1.92, O at 2.03 Å", "new_bonds_between_anions": ["O58–O79 at 1.47 Å"], "atoms_with_most_spin": [{"atom": "Fe108", "spin": 4.27}, {"atom": "O22", "spin": 0.25, "from_the_added_atom_angstrom": 1.8, "bonds": "Si at 1.61, Fe at 1.79 Å"}, {"atom": "O68", "spin": 0.17, "from_the_added_atom_angstrom": 1.9, "bonds": "Fe at 1.89, Hf at 2.08, Hf at 2.12 Å"}, {"atom": "O80", "spin": 0.13, "from_the_added_atom_angstrom": 1.9, "bonds": "Si at 1.61, Fe at 1.92, Hf at 2.37 Å"}], "other_minima": [{"uncorrected_energy_over_this_in_hse06_ev": 0.92, "unpaired_electrons": 5, "carriers": "some trapped elsewhere in the film"}, {"uncorrected_energy_over_this_in_hse06_ev": 1.04, "unpaired_electrons": 3, "carriers": "some trapped elsewhere in the film"}, {"uncorrected_energy_over_this_in_hse06_ev": 1.45, "unpaired_electrons": 3}, {"uncorrected_energy_over_this_in_hse06_ev": 1.56, "unpaired_electrons": 5}, {"uncorrected_energy_over_this_in_hse06_ev": 1.85, "unpaired_electrons": 5}, {"uncorrected_energy_over_this_in_hse06_ev": 1.86, "unpaired_electrons": 3}], "unpaired_electrons_tried_in_either_method": [1, 3, 5], "starts": {"HSE06": 7, "r²SCAN": 19}, "largest_force_ev_per_angstrom": 0.015, "relaxed_positions_of_atoms_that_moved_over_0.15_angstrom": {"Hf1": [6.8, 6.16, 3.4], "Hf2": [9.6, 10.16, 7.73], "Hf4": [10.42, 5.81, 9.88], "Hf6": [10.49, 1.55, 5.93], "Hf7": [9.11, 8.63, 10.46], "Hf8": [6.97, 6.13, 10.88], "Hf16": [9.71, 0.69, 2.78], "O20": [5.91, 5.34, 9.11], "O24": [10.35, 7.15, 2.89], "O26": [6.81, 7.14, 6.81], "O37": [9.24, 8.91, 1.24], "O38": [0.88, 3.52, 1.15], "O39": [8.53, 10.15, 9.42], "O41": [8.55, 6.81, 9.76], "O42": [3.28, 5.02, 9.56], "O43": [3.55, 10.06, 10.63], "O44": [4.9, 0.71, 9.76], "O46": [4.9, 6.13, 3.05], "O50": [5.16, 5.62, 11.45], "O51": [6.41, 5.06, 5.0], "O52": [9.88, 2.77, 8.08], "O54": [0.46, 8.59, 1.04], "O55": [7.38, 7.86, 4.31], "O56": [0.84, 2.28, 5.92], "O58": [7.34, 6.84, 1.35], "O65": [5.05, 3.21, 10.46], "O67": [7.78, 4.39, 0.11], "O69": [2.34, 6.37, 2.17], "O72": [8.7, 0.23, 6.52], "O73": [10.38, 8.52, 8.81], "O76": [8.94, 8.68, 6.47], "O77": [10.89, 2.34, 3.2], "O78": [10.85, 11.45, 4.8], "O79": [7.23, 8.07, 11.7], "O81": [11.04, 0.26, 7.42], "O82": [8.76, 1.71, 4.4], "O84": [9.89, 4.34, 1.7], "O87": [11.43, 4.9, 3.65], "Si91": [7.51, 8.24, 5.89], "Si93": [11.22, 3.78, 2.5], "Si95": [10.51, 7.87, 1.46], "Si97": [5.87, 1.99, 9.79], "Si101": [4.71, 4.75, 10.17], "Fe108": [7.72, 9.75, 2.3]}}, {"charge": "0", "unpaired_electrons": 6, "carriers": "some trapped elsewhere in the film", "formation_energy_in_r2scan_ev": 8.73, "bonds_of_the_added_Fe": "O at 1.78, O at 1.91, O at 1.97, O at 2.02 Å", "atoms_with_most_spin": [{"atom": "Fe108", "spin": 4.28}, {"atom": "O79", "spin": 0.76, "from_the_added_atom_angstrom": 3.0, "bonds": "Hf at 2.10, Hf at 2.14 Å"}, {"atom": "O22", "spin": 0.25, "from_the_added_atom_angstrom": 1.8, "bonds": "Si at 1.60, Fe at 1.78 Å"}, {"atom": "O58", "spin": 0.24, "from_the_added_atom_angstrom": 3.1, "bonds": "Hf at 1.98, Hf at 2.00 Å"}], "other_minima": [{"uncorrected_energy_over_this_in_hse06_ev": 0.5, "unpaired_electrons": 4, "carriers": "on or beside the defect"}, {"uncorrected_energy_over_this_in_hse06_ev": 0.57, "unpaired_electrons": 4, "carriers": "on or beside the defect"}], "unpaired_electrons_tried_in_either_method": [0, 2, 4, 6], "starts": {"HSE06": 3, "r²SCAN": 23}, "largest_force_ev_per_angstrom": 0.023, "relaxed_positions_of_atoms_that_moved_over_0.15_angstrom": {"Hf1": [6.81, 6.17, 3.37], "Hf4": [10.42, 5.8, 9.89], "Hf6": [10.49, 1.55, 5.91], "Hf7": [9.09, 8.64, 10.44], "Hf8": [7.0, 6.27, 11.03], "Hf14": [5.92, 5.43, 6.98], "O20": [5.93, 5.38, 9.07], "O23": [10.61, 7.2, 11.38], "O26": [6.83, 7.16, 6.74], "O37": [9.21, 8.89, 1.24], "O38": [0.86, 3.51, 1.13], "O39": [8.65, 10.21, 9.39], "O41": [8.6, 6.75, 9.8], "O42": [3.32, 5.02, 9.55], "O44": [4.85, 0.78, 9.76], "O46": [4.88, 6.11, 3.09], "O50": [5.16, 5.69, 11.43], "O51": [6.41, 5.01, 5.02], "O52": [9.89, 2.76, 8.07], "O54": [0.45, 8.62, 1.03], "O55": [7.38, 7.92, 4.24], "O58": [7.33, 6.68, 1.51], "O65": [5.12, 3.26, 10.47], "O67": [7.74, 4.38, 0.11], "O69": [2.33, 6.37, 2.18], "O72": [8.71, 0.24, 6.52], "O73": [10.35, 8.44, 8.72], "O76": [8.93, 8.74, 6.37], "O77": [10.89, 2.32, 3.16], "O78": [10.85, 11.43, 4.8], "O79": [7.13, 8.41, 11.16], "O81": [11.07, 0.25, 7.38], "O82": [8.77, 1.69, 4.39], "O84": [9.86, 4.34, 1.68], "O87": [11.41, 4.87, 3.64], "Si91": [7.51, 8.27, 5.82], "Si93": [11.19, 3.78, 2.47], "Si95": [10.5, 7.87, 1.45], "Si97": [5.88, 2.01, 9.8], "Si101": [4.78, 4.81, 10.14], "Fe108": [7.7, 9.68, 2.31]}}, {"charge": "−1", "unpaired_electrons": 5, "carriers": "on or beside the defect", "lowest_of_the_charges_tried_at_fermi_levels": "above 1.27 eV and below 3.10 eV", "formation_energy_in_r2scan_ev": 9.2, "correction_included_in_hse06_ev": 0.31, "bonds_of_the_added_Fe": "O at 1.80, O at 1.93, O at 2.06, O at 2.15, O at 2.17 Å", "atoms_with_most_spin": [{"atom": "Fe108", "spin": 4.27}, {"atom": "O22", "spin": 0.24, "from_the_added_atom_angstrom": 1.8, "bonds": "Si at 1.60, Fe at 1.80 Å"}, {"atom": "O79", "spin": 0.19, "from_the_added_atom_angstrom": 1.9, "bonds": "Fe at 1.93, Hf at 2.04, Hf at 2.14 Å"}, {"atom": "O58", "spin": 0.11, "from_the_added_atom_angstrom": 2.1, "bonds": "Hf at 2.02, Hf at 2.04, Fe at 2.06 Å"}], "other_minima": [{"uncorrected_energy_over_this_in_hse06_ev": 0.18, "unpaired_electrons": 5}], "unpaired_electrons_tried_in_either_method": [1, 3, 5], "starts": {"HSE06": 3, "r²SCAN": 29}, "largest_force_ev_per_angstrom": 0.017, "relaxed_positions_of_atoms_that_moved_over_0.15_angstrom": {"Hf1": [6.78, 6.19, 3.46], "Hf2": [9.74, 10.23, 7.4], "Hf4": [10.5, 5.74, 9.97], "Hf5": [1.83, 8.27, 2.35], "Hf7": [9.15, 8.86, 10.14], "Hf8": [7.17, 6.56, 11.16], "Hf11": [1.05, 1.46, 1.42], "Hf13": [11.4, 7.4, 7.19], "Hf14": [5.99, 5.46, 7.08], "Hf16": [9.34, 0.52, 2.67], "O18": [6.63, 9.7, 6.27], "O20": [6.1, 5.46, 9.14], "O21": [7.07, 1.5, 10.62], "O22": [5.94, 9.7, 2.36], "O23": [10.86, 6.69, 11.65], "O24": [10.37, 7.29, 2.91], "O25": [0.56, 6.64, 8.73], "O26": [6.92, 7.2, 6.99], "O27": [11.52, 9.39, 6.45], "O30": [7.32, 4.06, 2.84], "O33": [4.76, 9.84, 8.35], "O34": [10.11, 5.47, 7.85], "O37": [9.41, 8.78, 0.84], "O38": [0.8, 3.43, 1.26], "O39": [8.72, 10.4, 9.08], "O41": [8.76, 6.85, 9.88], "O44": [4.66, 1.0, 9.8], "O45": [4.06, 9.15, 5.93], "O46": [4.89, 6.0, 3.05], "O49": [3.11, 7.28, 4.4], "O50": [5.34, 5.93, 11.46], "O51": [6.44, 5.07, 5.11], "O54": [0.52, 8.55, 0.93], "O55": [7.1, 7.85, 4.46], "O58": [7.34, 7.06, 1.7], "O59": [10.96, 0.26, 1.63], "O61": [2.84, 4.63, 4.19], "O64": [8.84, 5.58, 4.22], "O65": [5.27, 3.42, 10.61], "O67": [7.82, 4.59, 0.28], "O68": [8.03, 10.78, 3.85], "O69": [2.36, 6.38, 2.22], "O72": [8.84, 0.37, 6.34], "O73": [10.43, 8.55, 8.59], "O75": [2.5, 0.98, 11.27], "O76": [8.96, 8.76, 6.25], "O77": [11.09, 2.27, 3.51], "O79": [7.29, 8.69, 10.97], "O80": [8.12, 11.12, 1.14], "O84": [9.79, 4.0, 1.94], "O85": [8.27, 2.06, 1.36], "O87": [11.4, 4.96, 3.63], "O88": [7.84, 4.32, 7.01], "Si90": [3.34, 7.7, 5.94], "Si91": [7.47, 8.28, 5.95], "Si96": [8.26, 3.73, 1.56], "Si97": [5.81, 2.11, 9.83], "Si100": [5.1, 10.01, 6.8], "Si101": [4.96, 4.97, 10.23], "Si105": [8.44, 1.2, 11.35], "Fe108": [7.38, 9.1, 1.46]}}, {"charge": "−2", "unpaired_electrons": 4, "carriers": "on or beside the defect", "lowest_of_the_charges_tried_at_fermi_levels": "above 3.10 eV and below 5.66 eV", "formation_energy_in_r2scan_ev": 11.76, "correction_included_in_hse06_ev": 0.92, "bonds_of_the_added_Fe": "O at 1.92, O at 1.95, O at 2.04, O at 2.36 Å", "atoms_with_most_spin": [{"atom": "Fe108", "spin": 3.7}], "other_minima": [{"uncorrected_energy_over_this_in_hse06_ev": 0.08, "unpaired_electrons": 4}], "unpaired_electrons_tried_in_either_method": [0, 2, 4], "starts": {"HSE06": 2, "r²SCAN": 30}, "largest_force_ev_per_angstrom": 0.029, "relaxed_positions_of_atoms_that_moved_over_0.15_angstrom": {"Hf1": [6.75, 6.2, 3.34], "Hf2": [9.8, 10.12, 7.14], "Hf3": [7.8, 3.51, 4.44], "Hf4": [10.54, 5.69, 9.89], "Hf5": [2.11, 8.38, 2.21], "Hf7": [9.09, 8.84, 9.92], "Hf8": [7.13, 6.49, 10.97], "Hf11": [0.49, 1.02, 2.0], "Hf13": [11.4, 7.24, 7.0], "Hf14": [6.12, 5.38, 7.1], "Hf16": [8.34, 0.08, 2.26], "O18": [6.63, 9.66, 6.43], "O20": [5.98, 5.48, 9.2], "O21": [6.5, 1.13, 10.49], "O22": [6.15, 10.52, 2.16], "O23": [11.11, 6.37, 11.64], "O24": [10.38, 7.38, 2.67], "O25": [0.55, 6.68, 8.65], "O26": [6.99, 7.14, 6.96], "O27": [11.58, 9.26, 6.19], "O28": [9.51, 3.52, 5.59], "O29": [6.73, 2.26, 5.63], "O30": [7.02, 4.0, 2.57], "O32": [4.58, 4.08, 6.55], "O33": [4.75, 9.97, 8.49], "O34": [10.24, 5.41, 7.61], "O35": [4.29, 11.25, 3.88], "O36": [10.94, 6.61, 5.17], "O37": [9.82, 8.61, 0.3], "O38": [0.42, 2.88, 1.23], "O39": [8.77, 10.39, 8.77], "O40": [4.2, 6.67, 7.0], "O41": [8.87, 6.77, 9.81], "O43": [3.44, 10.24, 10.77], "O44": [3.86, 1.32, 10.1], "O45": [4.07, 9.16, 6.08], "O46": [4.86, 5.8, 3.12], "O47": [1.34, 9.55, 3.58], "O49": [3.28, 7.31, 4.46], "O50": [5.27, 5.99, 11.49], "O51": [6.63, 4.98, 5.09], "O52": [10.07, 2.74, 7.76], "O53": [4.08, 0.25, 1.13], "O54": [0.78, 8.38, 0.79], "O55": [6.82, 7.82, 4.45], "O56": [0.95, 2.39, 5.97], "O57": [3.89, 9.22, 2.11], "O58": [7.06, 7.08, 1.54], "O59": [10.22, 0.13, 1.99], "O60": [1.91, 7.65, 6.64], "O61": [2.68, 4.7, 4.27], "O62": [3.75, 1.99, 4.96], "O64": [8.78, 5.61, 3.83], "O65": [5.17, 3.47, 10.79], "O67": [7.8, 4.54, 0.12], "O68": [7.89, 10.48, 4.05], "O69": [2.4, 6.47, 2.3], "O70": [0.32, 1.65, 8.99], "O71": [9.15, 1.59, 9.84], "O72": [8.99, 0.41, 6.09], "O73": [10.35, 8.44, 8.29], "O74": [10.61, 3.75, 10.1], "O75": [1.86, 0.43, 11.76], "O76": [8.92, 8.7, 5.98], "O77": [10.95, 2.35, 3.77], "O78": [11.3, 11.44, 4.66], "O79": [7.21, 8.52, 10.57], "O80": [7.96, 10.92, 0.43], "O81": [11.31, 0.14, 7.07], "O82": [7.93, 1.55, 3.62], "O83": [2.1, 11.24, 5.5], "O84": [9.44, 3.54, 2.01], "O85": [7.77, 1.92, 0.92], "O86": [5.71, 2.36, 8.48], "O87": [11.26, 4.95, 3.18], "O88": [7.83, 4.34, 7.45], "O89": [2.18, 1.11, 3.05], "Si90": [3.4, 7.69, 6.01], "Si91": [7.4, 8.26, 5.89], "Si92": [10.31, 6.16, 3.75], "Si93": [10.95, 3.5, 2.59], "Si94": [9.38, 4.12, 7.14], "Si95": [10.82, 7.61, 1.1], "Si96": [7.98, 3.53, 1.33], "Si97": [5.29, 2.08, 9.98], "Si98": [3.28, 9.73, 9.23], "Si99": [4.57, 10.66, 2.38], "Si100": [5.11, 10.03, 6.93], "Si101": [4.84, 5.0, 10.31], "Si103": [0.8, 10.39, 4.84], "Si104": [3.35, 0.26, 11.22], "Si105": [8.04, 1.09, 10.88], "Si106": [3.14, 0.7, 4.23], "Si107": [10.47, 2.36, 9.33], "Fe108": [6.72, 9.04, 1.09]}}, {"charge": "−3", "unpaired_electrons": 3, "carriers": "on or beside the defect", "lowest_of_the_charges_tried_at_fermi_levels": "above 5.66 eV", "formation_energy_in_r2scan_ev": 16.24, "correction_included_in_hse06_ev": 1.95, "bonds_of_the_added_Fe": "O at 1.94, O at 1.98, O at 2.17 Å", "atoms_with_most_spin": [{"atom": "Fe108", "spin": 3.06}], "other_minima": [{"uncorrected_energy_over_this_in_hse06_ev": 0.5, "unpaired_electrons": 5, "carriers": "some trapped elsewhere in the film"}], "unpaired_electrons_tried_in_either_method": [1, 3, 5], "starts": {"HSE06": 2, "r²SCAN": 32}, "largest_force_ev_per_angstrom": 0.011, "relaxed_positions_of_atoms_that_moved_over_0.15_angstrom": {"Hf1": [6.81, 6.21, 3.38], "Hf2": [9.77, 10.17, 7.28], "Hf3": [7.84, 3.46, 4.35], "Hf4": [10.52, 5.79, 9.93], "Hf5": [2.15, 8.34, 2.32], "Hf6": [10.73, 1.64, 5.69], "Hf7": [8.97, 9.04, 10.14], "Hf8": [7.17, 6.51, 10.98], "Hf11": [0.51, 1.02, 2.0], "Hf13": [11.3, 7.36, 7.06], "Hf14": [6.15, 5.32, 7.1], "Hf16": [8.37, -0.06, 2.18], "O18": [6.67, 9.62, 6.46], "O20": [5.97, 5.47, 9.18], "O21": [6.59, 1.17, 10.46], "O22": [6.19, 10.49, 2.14], "O23": [11.17, 6.43, 11.66], "O24": [10.44, 7.38, 2.72], "O25": [0.52, 6.72, 8.62], "O26": [6.98, 7.1, 7.05], "O27": [11.56, 9.33, 6.26], "O28": [9.51, 3.53, 5.59], "O29": [6.76, 2.23, 5.56], "O30": [7.04, 3.98, 2.51], "O32": [4.61, 4.04, 6.53], "O33": [4.76, 9.97, 8.46], "O34": [10.17, 5.51, 7.61], "O35": [4.31, 11.24, 3.85], "O36": [10.96, 6.63, 5.21], "O37": [9.88, 8.67, 0.4], "O38": [0.43, 2.89, 1.24], "O39": [8.63, 10.46, 8.82], "O41": [8.89, 6.92, 9.87], "O43": [3.45, 10.24, 10.75], "O44": [3.93, 1.3, 10.07], "O45": [4.09, 9.13, 6.06], "O46": [4.9, 5.81, 3.21], "O47": [1.33, 9.55, 3.64], "O49": [3.21, 7.34, 4.41], "O50": [5.31, 5.97, 11.51], "O51": [6.71, 4.92, 5.09], "O52": [10.18, 2.83, 7.74], "O53": [4.13, 0.25, 1.1], "O54": [0.84, 8.39, 0.89], "O55": [6.95, 7.79, 4.55], "O56": [1.0, 2.37, 5.95], "O57": [3.86, 9.24, 2.12], "O58": [7.33, 6.83, 1.56], "O59": [10.27, 0.09, 1.99], "O60": [1.86, 7.64, 6.62], "O61": [2.7, 4.7, 4.3], "O62": [3.78, 1.98, 4.93], "O64": [8.83, 5.59, 3.86], "O65": [5.17, 3.47, 10.74], "O66": [1.86, 4.89, 7.21], "O67": [7.9, 4.51, 0.04], "O68": [7.98, 10.41, 4.06], "O70": [0.4, 1.73, 9.0], "O71": [9.21, 1.71, 9.77], "O72": [9.0, 0.43, 6.09], "O73": [10.38, 8.61, 8.47], "O74": [10.71, 3.85, 10.08], "O75": [1.91, 0.49, 11.74], "O76": [9.0, 8.61, 6.18], "O77": [10.97, 2.36, 3.78], "O78": [11.32, 11.48, 4.69], "O79": [7.15, 8.51, 10.75], "O80": [8.14, 10.97, 0.28], "O81": [11.28, 0.19, 7.14], "O82": [7.94, 1.47, 3.54], "O83": [2.12, 11.25, 5.52], "O84": [9.45, 3.56, 2.06], "O85": [7.88, 1.92, 0.89], "O86": [5.75, 2.34, 8.43], "O87": [11.31, 4.95, 3.23], "O88": [7.85, 4.29, 7.5], "O89": [2.2, 1.09, 3.04], "Si90": [3.35, 7.69, 5.98], "Si91": [7.47, 8.21, 6.0], "Si92": [10.35, 6.16, 3.8], "Si93": [10.97, 3.51, 2.62], "Si94": [9.39, 4.17, 7.13], "Si95": [10.87, 7.65, 1.16], "Si96": [8.03, 3.53, 1.29], "Si97": [5.35, 2.08, 9.95], "Si98": [3.29, 9.73, 9.22], "Si99": [4.61, 10.65, 2.35], "Si100": [5.14, 10.0, 6.91], "Si101": [4.86, 5.01, 10.31], "Si103": [0.8, 10.42, 4.87], "Si104": [3.39, 0.26, 11.2], "Si105": [8.15, 1.13, 10.81], "Si106": [3.17, 0.68, 4.22], "Si107": [10.57, 2.46, 9.31], "Fe108": [6.72, 8.71, 1.59]}}]}